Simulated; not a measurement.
{"series": "Ti(N(CH3)2)* → Ti(CH3NCH2)* + H*, on the clean faces of conductors", "what_changes": "the face", "about": "These values are gathered from the members' own records, and the series may have further members that aren't given here. A pair of members is compared in the methods that have both. The methods disagree on it if two put it in opposite orders, each by more than any stated margin, and it's otherwise too close to tell if one is within that margin. Signs are counted likewise. A percentage is null where the mean size is within the margin. Agreement between methods doesn't show that they're right.", "quantities": [{"quantity": "the reaction's energy, in eV", "methods_and_checks": ["Plane-wave PAW DFT. rev-vdW-DF2 made the structures and vibrations, from starts that learned potentials proposed, and r²SCAN+rVV10, optB88-vdW and RPBE are single points on those structures. optB88-vdW is close kin to rev-vdW-DF2, so their agreement shows little, and RPBE has no dispersion, so it binds large fragments too weakly. A star marks what is adsorbed. Each fragment is alone in its cell on a clean face, where a film that grows is crowded and rough. Energies are electronic, with no zero-point energy unless they say so. Against 9 binding energies of H, O and small molecules on Ru, Rh and Ir, derived from measurements, the mean absolute error was 0.33 eV (29% of the mean size) in rev-vdW-DF2, 0.49 (43%) in r²SCAN+rVV10, 0.33 (29%) in optB88-vdW and 0.29 (25%) in RPBE. In rev-vdW-DF2, all of them were too strong. RPBE's error is mostly that of NH₃ and two alkanes, which it binds too weakly or not at all. In rev-vdW-DF2, 7 differences between them of over 0.2 eV (0.61 on average) were 25% off, and 100% had the right sign. So rev-vdW-DF2 missed our pass mark (0.2 eV and 25%, with differences under 50% off and 85% right in sign). Trends between faces are barely tested. No measured case had a halogen, a precursor or a large ligand, or was on Mo or a compound. In all 26 whole reactions that were checked against tabulated enthalpies (of metal halides, carbonyls and RuO₄), all four methods put the way from the gaseous precursor to the film too far uphill, by a mean 1.6 to 1.9 eV a molecule (47% to 57% of the mean size). Their spread doesn't show this error, and how it's shared among the steps is unknown."], "members": [{"member": "Al₃Ti(110)", "note": "Ti(N(CH3)2)* had the program's warning on its electronic state: unconfirmed state.", "rev-vdW-DF2": 0.07, "r²SCAN+rVV10": 0.14, "optB88-vdW": 0.09, "RPBE": 0.22}, {"member": "C49-TiSi₂(021)", "rev-vdW-DF2": 0.18, "r²SCAN+rVV10": 0.11, "optB88-vdW": 0.24, "RPBE": 0.33}, {"member": "C54-TiSi₂(111)", "rev-vdW-DF2": 0.48, "r²SCAN+rVV10": 0.52, "optB88-vdW": 0.49, "RPBE": 0.67}, {"member": "C54-TiSi₂(131)", "rev-vdW-DF2": 0.27, "r²SCAN+rVV10": 0.29, "optB88-vdW": 0.28, "RPBE": 0.26}, {"member": "TiN(100)", "rev-vdW-DF2": 0.6, "r²SCAN+rVV10": 0.65, "optB88-vdW": 0.59, "RPBE": 0.62}, {"member": "TiSi(210)", "rev-vdW-DF2": 0.21, "r²SCAN+rVV10": 0.34, "optB88-vdW": 0.29, "RPBE": 0.39}, {"member": "Ti₅Si₃(0001)", "note": "Ti(N(CH3)2)* has no spin in r²SCAN+rVV10, which would make the slab a stronger magnet. Its energy includes rev-vdW-DF2's change with spin less the clean slab's, of -0.03 eV. Ti(N(CH3)2)* had the program's warning on its electronic state: unconfirmed state. Ti(CH3NCH2)* has no spin in r²SCAN+rVV10, which would make the slab a stronger magnet. Its energy includes rev-vdW-DF2's change with spin less the clean slab's, of -0.08 eV. H* has no spin in r²SCAN+rVV10, which would make the slab a stronger magnet. Its energy includes rev-vdW-DF2's change with spin less the clean slab's, of -0.03 eV. H* had the program's warning on its electronic state: changed order, unconfirmed state.", "rev-vdW-DF2": -1.59, "r²SCAN+rVV10": -1.66, "optB88-vdW": -1.55, "RPBE": -1.38}, {"member": "γ-TiAl(110)", "note": "Ti(N(CH3)2)* has a moment, but r²SCAN+rVV10 would make the whole slab a magnet. So that method ran without spin, and its energy includes rev-vdW-DF2's change with spin, of -0.01 eV.", "rev-vdW-DF2": -0.36, "r²SCAN+rVV10": -0.4, "optB88-vdW": -0.33, "RPBE": -0.16}], "agreement": {"margin": 0.05, "all methods but RPBE": {"on_each_member's_sign": {"agree": 8, "disagree": 0}, "on_each_pair's_order": {"agree": 24, "disagree": 0, "too_close_to_tell": 4}}, "all methods": {"on_each_member's_sign": {"agree": 8, "disagree": 0}, "on_each_pair's_order": {"agree": 22, "disagree": 2, "too_close_to_tell": 4}}, "r²SCAN+rVV10 against rev-vdW-DF2": {"on_each_member's_sign": {"agree": 8, "disagree": 0}, "on_each_pair's_order": {"agree": 25, "disagree": 0, "too_close_to_tell": 3}, "mean_difference": 0.0163, "mean_absolute_difference_as_percent_of_the_mean_size": 13.0, "mean_absolute_difference_in_changes_between_members_as_percent_of_their_mean_size": 11.9}, "optB88-vdW against rev-vdW-DF2": {"on_each_member's_sign": {"agree": 8, "disagree": 0}, "on_each_pair's_order": {"agree": 25, "disagree": 0, "too_close_to_tell": 3}, "mean_difference": 0.03, "mean_absolute_difference_as_percent_of_the_mean_size": 6.9, "mean_absolute_difference_in_changes_between_members_as_percent_of_their_mean_size": 4.9}, "RPBE against rev-vdW-DF2": {"on_each_member's_sign": {"agree": 8, "disagree": 0}, "on_each_pair's_order": {"agree": 23, "disagree": 2, "too_close_to_tell": 3}, "mean_difference": 0.136, "mean_absolute_difference_as_percent_of_the_mean_size": 29.5, "mean_absolute_difference_in_changes_between_members_as_percent_of_their_mean_size": 12.8}}}, {"quantity": "the barrier, as the rise from the reactants to the highest of them, the top and the products, in eV", "methods_and_checks": ["Plane-wave PAW DFT. rev-vdW-DF2 made the structures and vibrations, from starts that learned potentials proposed, and r²SCAN+rVV10, optB88-vdW and RPBE are single points on those structures. optB88-vdW is close kin to rev-vdW-DF2, so their agreement shows little, and RPBE has no dispersion, so it binds large fragments too weakly. A star marks what is adsorbed. Each fragment is alone in its cell on a clean face, where a film that grows is crowded and rough. Energies are electronic, with no zero-point energy unless they say so. Against 15 barriers of small molecules on Ru, Rh, Ir and NiAl, derived from measurements (three are those of functionals that match molecular beams, one of them RPBE), the mean absolute error was 0.41 eV (46% of the mean size) in rev-vdW-DF2, 0.50 (55%) in r²SCAN+rVV10, 0.35 (39%) in optB88-vdW and 0.16 (18%) in RPBE. On average rev-vdW-DF2 put the 7 from the gas 0.56 eV (77%) too low, the 5 splittings on the surface 0.29 eV (31%) too low and the 3 recombinations 0.28 eV (22%) too high. In rev-vdW-DF2, 29 differences between them of over 0.2 eV (0.87 on average) were 58% off, and 86% had the right sign. So rev-vdW-DF2 missed our pass mark (0.2 eV and 25%, with differences under 50% off and 85% right in sign). RPBE met it. Trends between faces are barely tested. No measured case had a halogen, a precursor or a large ligand, or was on Mo or a silicide. In all 26 whole reactions that were checked against tabulated enthalpies (of metal halides, carbonyls and RuO₄), all four methods put the way from the gaseous precursor to the film too far uphill, by a mean 1.6 to 1.9 eV a molecule (47% to 57% of the mean size). Their spread doesn't show this error, and how it's shared among the steps is unknown."], "members": [{"member": "Al₃Ti(110)", "note": "Ti(N(CH3)2)* had the program's warning on its electronic state: unconfirmed state. ", "rev-vdW-DF2": 0.54, "r²SCAN+rVV10": 0.81, "optB88-vdW": 0.59, "RPBE": 0.62}, {"member": "C49-TiSi₂(021)", "rev-vdW-DF2": 0.99, "r²SCAN+rVV10": 1.05, "optB88-vdW": 1.05, "RPBE": 1.19}, {"member": "C54-TiSi₂(111)", "rev-vdW-DF2": 1.06, "r²SCAN+rVV10": 1.11, "optB88-vdW": 1.12, "RPBE": 1.21}, {"member": "C54-TiSi₂(131)", "rev-vdW-DF2": 0.58, "r²SCAN+rVV10": 0.6, "optB88-vdW": 0.64, "RPBE": 0.63}, {"member": "TiN(100)", "rev-vdW-DF2": 0.6, "r²SCAN+rVV10": 0.65, "optB88-vdW": 0.59, "RPBE": 0.62}, {"member": "TiSi(210)", "rev-vdW-DF2": 0.72, "r²SCAN+rVV10": 0.87, "optB88-vdW": 0.84, "RPBE": 0.89}, {"member": "Ti₅Si₃(0001)", "note": "Ti(N(CH3)2)* has no spin in r²SCAN+rVV10, which would make the slab a stronger magnet. Its energy includes rev-vdW-DF2's change with spin less the clean slab's, of -0.03 eV. Ti(N(CH3)2)* had the program's warning on its electronic state: unconfirmed state. Ti(CH3NCH2)* has no spin in r²SCAN+rVV10, which would make the slab a stronger magnet. Its energy includes rev-vdW-DF2's change with spin less the clean slab's, of -0.08 eV. H* has no spin in r²SCAN+rVV10, which would make the slab a stronger magnet. Its energy includes rev-vdW-DF2's change with spin less the clean slab's, of -0.03 eV. H* had the program's warning on its electronic state: changed order, unconfirmed state. The top has no spin in r²SCAN+rVV10, which would make the slab a stronger magnet. Its energy includes rev-vdW-DF2's change with spin less the clean slab's, of -0.05 eV. The top had the program's warning on its electronic state: unconfirmed state.", "rev-vdW-DF2": 0.01, "r²SCAN+rVV10": 0.02, "optB88-vdW": 0.04, "RPBE": 0.1}, {"member": "γ-TiAl(110)", "note": "Ti(N(CH3)2)* has a moment, but r²SCAN+rVV10 would make the whole slab a magnet. So that method ran without spin, and its energy includes rev-vdW-DF2's change with spin, of -0.01 eV. ", "rev-vdW-DF2": 0.54, "r²SCAN+rVV10": 0.56, "optB88-vdW": 0.58, "RPBE": 0.64}], "agreement": {"margin": 0.05, "all methods but RPBE": {"on_each_member's_sign": {"agree": 7, "disagree": 0, "too_close_to_tell": 1}, "on_each_pair's_order": {"agree": 22, "disagree": 1, "too_close_to_tell": 5}}, "all methods": {"on_each_member's_sign": {"agree": 7, "disagree": 0, "too_close_to_tell": 1}, "on_each_pair's_order": {"agree": 21, "disagree": 1, "too_close_to_tell": 6}}, "r²SCAN+rVV10 against rev-vdW-DF2": {"on_each_member's_sign": {"agree": 7, "disagree": 0, "too_close_to_tell": 1}, "on_each_pair's_order": {"agree": 23, "disagree": 1, "too_close_to_tell": 4}, "mean_difference": 0.0788, "mean_absolute_difference_as_percent_of_the_mean_size": 12.5, "mean_absolute_difference_in_changes_between_members_as_percent_of_their_mean_size": 25.5}, "optB88-vdW against rev-vdW-DF2": {"on_each_member's_sign": {"agree": 7, "disagree": 0, "too_close_to_tell": 1}, "on_each_pair's_order": {"agree": 22, "disagree": 0, "too_close_to_tell": 6}, "mean_difference": 0.0513, "mean_absolute_difference_as_percent_of_the_mean_size": 8.5, "mean_absolute_difference_in_changes_between_members_as_percent_of_their_mean_size": 11.1}, "RPBE against rev-vdW-DF2": {"on_each_member's_sign": {"agree": 7, "disagree": 0, "too_close_to_tell": 1}, "on_each_pair's_order": {"agree": 21, "disagree": 0, "too_close_to_tell": 7}, "mean_difference": 0.107, "mean_absolute_difference_as_percent_of_the_mean_size": 17.1, "mean_absolute_difference_in_changes_between_members_as_percent_of_their_mean_size": 20.5}}}]}